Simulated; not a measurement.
{"formula": "SiC", "space_group": "P6_3mc", "property": "point defect", "of": {"defect": "Ca on Si's site", "site": ["Si", "2a", 0, 0, 0]}, "method": {"name": "r²SCAN supercell at one k-point, searched from several starting structures in PBEsol, corrected for its size, and set against HSE06's band edges, with the energies of the states that are stable or nearly so from a larger supercell of 184 atoms", "program": "VASP 6.6.1, with our DFT code for the band edges and the permittivity, and pydefect 0.10.1 for the correction", "known_error": "This sort of defect wasn't checked systematically, but donors' levels deeper than 0.1 eV were 0.4 eV from measured ones on average, and anion vacancies' 0.6 eV; formation energies were 0.5 eV off for Schottky and Frenkel pairs, nearly all in halides, and a like calculation of neutral oxygen vacancies was 0.8 eV off; those tests had no larger supercell."}, "notes": ["The remaining notes are on the crystal's structure and ground state.", "A crystal with this formula and space group has been made, but this one began from another, predicted structure, and needn't have the same arrangement of atoms.", "The gap in r²SCAN is typically 20 to 30% too narrow, by our tests."], "caution": "Some of these results are doubtful; see the notes after them.", "values": {"host_band_gap_eV": 3.14, "stable_charges": [1, 0, -1, -2], "transition_levels": [{"charges": "+1/0", "above_valence_band_eV": 0.78, "below_conduction_band_eV": 2.36}, {"charges": "0/-1", "above_valence_band_eV": 1.28, "below_conduction_band_eV": 1.86}, {"charges": "-1/-2", "above_valence_band_eV": 1.76, "below_conduction_band_eV": 1.39}], "formation_energy_with_fermi_level_at_valence_band_top_eV": {"+2": 5.52, "+1": 5.14, "0": 5.91, "-1": 7.2, "-2": 8.95}, "formation_energy_with_fermi_level_in_mid_gap_eV": 5.62, "growth_for_these_energies": {"favours_the_defect": "most", "chemical_potentials_from_elements_at_0_K_eV": {"Ca": -0.65, "Si": -0.57}, "in_equilibrium_with": ["solid Ca₂C₃ from our own calculations", "solid CaSi from the Materials Project"]}, "unpaired_electrons": {"+1": 3, "0": 2, "-1": 1, "-2": 0}, "capture_of_a_carrier": {"charge_before": -2, "captures": "hole", "zero_phonon_line_eV": 1.76, "relaxation_energy_eV": 0.28, "mean_phonon_energy_meV": 66, "huang_rhys_factor": 4.3, "classical_barrier_to_nonradiative_capture_eV": 1.93, "emission_peak_if_radiative_eV": 1.47, "emission_width_at_300_K_eV": 0.35}}, "structure": {"cell": {"a": 3.078, "c": 10.076}, "sites": [["Si", "2a", 0, 0, 0], ["Si", "2b", "1/3", "2/3", 0.2501], ["C", "2a", 0, 0, 0.1874], ["C", "2b", "1/3", "2/3", 0.4381]], "relaxed_in": "r²SCAN", "starting_structure": "a calculated one from the Alexandria database"}, "ground_state": {"method": "r²SCAN", "program": "our DFT code", "energy_above_hull_meV_per_atom": 0, "magnetic_order": "none"}, "notes_on_the_results": {"notes": ["Charges from +2 to −2 were calculated, in a supercell of 96 atoms whose images lie 10.1 Å apart. There, at one mean-value k-point, away from Γ, VASP relaxed 41 defect structures with PBEsol, and then, with r²SCAN, the best at each charge that the defect held. A relaxation stops, often at its first step in the second functional, once it is predicted to gain under 4 meV more in the first or 8 meV in the second, and that gain is counted. One that runs out of steps may have up to 50 meV left. The size correction (after Kumagai and Oba) uses a static permittivity of 9.8 to 10.4 by axis. Each of two sites of Si had its own search through the charges. The numbers here are for the site Si1, on which the defect costs least in r²SCAN, to within 0.05 eV, at a charge of 0.", "Aligned by the mean electrostatic potential, HSE06's valence-band top lies 0.49 eV below r²SCAN's, and its conduction-band bottom 0.04 eV above r²SCAN's, whose gap is 2.61 eV with the supercell's settings. Unless it is said below, a deep level stays put while those edges move, so its depth changes by that edge's shift.", "With r²SCAN, VASP also relaxed the states that are stable or nearly so in a larger supercell, of 184 atoms whose images lie 13.0 Å apart, and corrected them likewise. That changed their energies by −0.07 eV at +1, −0.06 eV at 0, −0.12 eV at −1, −0.04 eV at −1 with the hole trapped and −0.16 eV at −2. The results include those changes, while the structures, the relaxation that follows a capture and any other state's energy are the first cell's. Counting from the valence-band top, the first cell alone gave (+1/0) at 0.77 eV; (0/−1) at 1.35 eV; (−1/−2) at 1.79 eV. A still larger cell might move the formation energy by up to as much again, either way.", "At a charge of −2, it has 4 C at 2.23 to 2.27 Å, where Si had 4 C at 1.88 Å. At a charge of −1, with one unpaired electron and 56% of the atoms' spin on two C, it has 4 C at 2.22 to 2.27 Å, where Si had 4 C at 1.88 Å. At a charge of 0, with two unpaired electrons and 58% of the atoms' spin on three C, it has 4 C at 2.24 to 2.29 Å, where Si had 4 C at 1.88 Å. At a charge of +1, with three unpaired electrons and 68% of the atoms' spin on four C and one Ca, it has 4 C at 2.25 to 2.32 Å, where Si had 4 C at 1.88 Å.", "At a charge of −2 the defect can capture a hole from the valence-band top, which frees 1.76 eV. The atoms then move, by 1.1 amu^½ Å in mass-weighted distance, and give 0.28 eV to phonons, so the emission peaks at 1.47 eV. Of that relaxation, 0.10 eV is the correction for the cell's size, mostly for the ions' polarisation beyond it. The motion and its forces are only those within the cell. By the forces that set off that motion, the phonons' mean energy is 66 meV, and so the Huang–Rhys factor is 4.3. That makes the band 0.32 eV wide at half its height in the cold, and 0.35 eV at 300 K. The two states' parabolas cross 1.9 eV up, which is the classical barrier to capture without light. Any error in HSE06's gap passes into these energies. Stiff modes rule the phonons' mean energy, so the Huang–Rhys factor is a lower bound. In our tests in GaN, this method's emission peaks were 0.15 to 0.9 eV too low.", "The levels on the other site are only for information, and are from r²SCAN's energies in the first supercell, counted from HSE06's valence-band top. On Si2 it costs 0.35 eV more in mid-gap, and has (+1/0) at 0.92 eV; (0/−1) at 1.34 eV; (−1/−2) at 1.96 eV.", "The supercell's shape and volume were held, and the strain around this Ca reaches its images, so the formation energies may be too high or too low.", "At a charge of +2, where it isn't stable, the last carriers may be the band's own, which only so small a cell holds near the defect. Each charge's spin was chosen at a k-point that splits degenerate levels, and in PBEsol unless another came close there, so a higher one may be the true one. Only the nearest neighbours are listed, so longer bonds may be left out. An element's sites are numbered in the order in which the structure lists them. HSE06 often makes so wide a gap too narrow, by a few tenths of an eV or, in the widest, by over 2 eV, so levels may lie further from one edge or both than is given, and one just inside the true gap may be missed. The edges' error also passes into the formation energies of charged states, and of those with a shallow or localised carrier.", "The functionals r²SCAN, HSE06 and DD-RSH-CAM agree that this defect can turn positive (a donor level) or negative (an acceptor level), and that it is stable at a charge of +1, 0, −1 and −2. A level counts here however deep it is, and needn't dope the crystal. Further charges may be stable in DD-RSH-CAM. Of the levels that can be compared, (0/−1) differs most: r²SCAN, HSE06 and DD-RSH-CAM put it 41%, 32% and 37% of the way up their gaps, and differ by 9% of the gap. These results aren't independent: each hybrid starts from r²SCAN's structures and spins and tries no other charge, and r²SCAN takes HSE06's band edges.", "Across a series of dopants on Si's site in this crystal, r²SCAN, HSE06 and DD-RSH-CAM agree on the trend of the levels that all three give as values. Among 8 dopants, 39 pairs of those levels have the same charges and lie at least 5% of the gap apart in some functional, and all three put 39 of these pairs in the same order. That leaves out any level that one of them doesn't settle, on which they may agree less. On whether a dopant can turn positive, negative, both or neither anywhere in the gap, they agree for 6 of the 8 whose stable charges all three give."]}, "run_times": {"this_property": ["Our DFT code, r²SCAN single point (8 atoms, 192 k-points): 10 s on 4 vCPUs (Intel Xeon).", "Our DFT code, HSE06 single point with band energies (8 atoms, 192 k-points, bands at 2 k-points): 10 s on 16 vCPUs (Intel Xeon).", "Our DFT code, r²SCAN single point with band energies (8 atoms, 300 k-points, bands at 4 k-points): 7 s on 4 vCPUs (Intel Xeon).", "Our DFT code, r²SCAN DFPT Γ-point phonons, permittivity and Born charges with their ground state (8 atoms, 192 k-points, further k-points of its own for the field's response): 13 s on 16 vCPUs (Intel Xeon).", "pydefect, finite-size charge corrections, 57 runs: 2 to 7 s each on 4 vCPUs (AMD EPYC), summing to 2.8 min.", "Its runs, timed or not, include those on the perfect crystal, and any on an element, but not those behind its hull of competing phases."]}}